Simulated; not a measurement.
{"subject": "A step of wet etching: the Sn–O bond of SnF₃–OSn(OH)₃, attacked in water by HF with H₃O⁺, with 3 further water molecules", "context": "The cluster is a free molecule that stands for one site of SnO₂, with no lattice to hold it. A metal starts with at most four neighbours here, fewer than it has in many solids, and so may react far more easily than its film. Its levels include its uptake of water, which is taken to be fast, so they aren't like for like with a nonmetal's. It can take up only the case's own few waters, which it shares with any second metal, so it may still have too few. The etchant is met in acidified HF. Clusters and etchants are crossed systematically, so this needn't be a workable etch, and one step's rate isn't a film's etch rate.", "cluster_smiles": "[OH][Sn]([OH])([OH])[O:2][Sn:1]([F])([F])[F]", "etchant_smiles": "[FH:3].[OH3+]", "numbered_atoms": "1 is the centre, 2 leaves it, and 3 or an atom like it attacks. Protons on N, O, S and halogens are free to move, so the names are of the starting forms.", "total_charge": 1, "method": {"search": "A learned potential (OrbMol-v2), with a correction for the solvent that we fitted to DFT, searched at random for the complexes, intermediates and saddles, with protons passing directly or by way of the other molecules. It kept only paths on which the named etchant breaks the named bond, though a water may bind the centre too, and which leave the cluster's other bonds whole. So an attack by another of the molecules, on another bond or on a capping group may be faster. It also left out structures with a further bridge to a metal, which can be much lower. Most of that search ran on a quicker network that we taught to copy the potential, which then refined the lowest. A second search tried more of the waters on each metal, and other ways of sharing them and their protons, at the minima and saddles of the likelier paths, and a third did so again at those that then seemed to decide the barrier. DFT converged those that seemed clearly lower, and ωB97M-V chose among them. B3LYP-D4 binds each of a metal's ligands about 10 kJ/mol more weakly than ωB97M-V. That, and its liking for H₃O⁺, were then allowed for in choosing those forms, the paths and the side wells. All structures are closed shells, so no path by way of radicals, or of the solid's own electrons and holes, was searched.", "structures_and_vibrations": "B3LYP-D4 in PySCF, in a C-PCM continuum of water with SMD's radii (but at least 2 Å for metals), then converged the lowest candidates, followed each saddle downhill to both its ends by relaxations in short steps, and gave the vibrations, by differences of its forces. Its basis is def2-SVP on H to F, and def2-TZVP on heavier atoms without the main groups' f functions, with diffuse functions on N, chalcogens and halogens. Every structure, vibration and energy here is from DFT or beyond. ", "energies": "Final energies are single points by PySCF, in the def2-TZVPD basis with density fitting, in SMD's continuum of water at 25 °C, with SMD18's radii for Br and I and at least 2 Å for each metal. Elements past Kr have def2's scalar-relativistic core potentials, and there is no other relativity, no spin–orbit coupling and no counterpoise correction. The second continuum is C-PCM, with 1.2 times the van der Waals radii (1.32 Å for H, and at least 2.4 Å for metals) and no surface tensions. The values in a vacuum are on the same structures. There most ions with two or more negative charges don't bind their last electrons, which only the basis holds in. CCSD(T) is a composite estimate of its basis limit in a vacuum, with ωB97M-V's solvation energy added: Hartree–Fock in quadruple zeta, MP2's correlation extrapolated from triple and quadruple zeta (both by PySCF), and Psi4's DLPNO-CCSD(T) less its local MP2 in triple zeta, with its normal cut-offs, but for a tight one on pairs and looser ones on triples. The bases are jun-cc-pV(n+d)Z for H, B to F and Al to Cl, cc-pwCVnZ for the d block, and aug-cc-pwCVnZ less its highest diffuse shell for the heavier p block, with core potentials from Cu on. The d block's outer cores and the heavier p block's d shells are correlated, and other cores are frozen. On 14 small reactions of ours, the local approximation was 0.014 eV (0.6% of their mean size) from canonical CCSD(T) on average, and at most 0.04 eV (3%), and bound every complex a little too weakly.", "charges_and_bond_orders": "Charges, Wiberg's bond orders (both in intrinsic atomic orbitals) and frontier levels are ωB97M-V's in SMD. Atoms are numbered by their lines in that point's own structure, and angles are in degrees.", "free_energies": "A free energy adds to each method's energy the zero-point and thermal terms of a rigid rotor and harmonic oscillator, with Grimme's free-rotor entropy for soft modes, at 1 mol/L. Each state is the lowest arrangement that was found for it, with no symmetry number or entropy of conformers, so values are for one bond. Changes of conformer and of hydrogen bonds, the moves of protons away from an intermediate's centre or within the reactants' and products' complexes, and a metal's uptake of water are all taken to be fast.", "barriers_and_rates": "The barrier is the largest rise in free energy along the path, from the separate reactants, their complex, or any intermediate that is reached before that rise's top. B3LYP-D4, with estimated thermal terms, judges which minima off the path are so reached. But where such a minimum seemed deep enough to raise the barrier, and its way in lay within about 30 kJ/mol of that top, ωB97M-V at 25 °C settles it for all methods. Every method's barrier is along the path that is lowest by ωB97M-V, which needn't be its own lowest. Rates are Eyring's, with no tunnelling or recrossing. The continuum is that of pure water at 25 °C at every temperature, which is a rough stand-in for a hot or concentrated bath, and its own entropy is counted in the energy. Bringing molecules together costs a gas's entropy here, so a barrier from the separate reactants probably grows too fast with temperature, by roughly 15 kJ/mol in 100 K, and these rates give no reliable activation energy."}, "known_errors": "These calculations missed their check against measurements, in every method. On 31 measured rates of molecules in water, ωB97M-V's barriers are 13 kJ/mol (17%) off on average, which is over a hundredfold in rate. It orders 49 of 53 clearly different pairs of molecules' rates rightly, but its differences are about as far off as the measured ones are large. Against 19 etch rates of Si, Ge and their compounds, each taken as one site's barrier, it's 27 kJ/mol (30%) off, and orders only 16 of 21 clear pairs rightly, so it doesn't predict selectivities. Its 22 activation energies are 30 kJ/mol (51%) too low on average. No molecule tested an oxidation, fluoride's attack on Si, or any bond of Si or Ge but Si–O, and nothing tested HfO₂, ZrO₂, a low-k film or any III–V compound but AlN. For metals, ωB97M-V's barriers are 15 kJ/mol (29%) too low on average for eight exchanges on dissolved Al and Ga. Against nine etch rates of metals' oxides they are 44 (54%) too low, and order only 8 of 14 clear pairs rightly. In our own tests, three new searches in place of the one, with an earlier and less thorough way of following them up, moved 102 barriers by 4 kJ/mol (6%) on average, 13 of them by over 10, and by at most 26. Converging and vibrating the structures again in a triple-zeta basis on every atom moved 21 smaller cases' barriers by 1.2 kJ/mol (1.4%) on average, and by at most 4. The forces leave out the grid's response. Adding it, on a finer grid, moved 34 structures' free energies by 0.3 kJ/mol on average (0.4% of a typical barrier), and by at most 3.", "separate_reactants": {"about": "The zero of every level is the cluster alone at 1 mol/L, and the etchant together with its waters at 1 mol/L, each in the continuum. That leaves out the coming together of HF and H₃O⁺ from a dilute bath, whose free energy is +21 kJ/mol by ωB97M-V at 1 mol/L, from three waters round each. Its metal has taken up no more water there, so the other levels include any that it then binds.", "cluster": {"centre": "Sn6", "centre's_charge": 2.23, "centre's_neighbours": [{"atoms": "Sn6–O5", "group": "O(Sn), which leaves", "length_ang": 1.921, "bond_order": 0.82, "charge": -1.0, "hydrogen_bonds_accepted": 0}, {"atoms": "Sn6–F7", "group": "F", "length_ang": 1.934, "bond_order": 0.6, "charge": -0.6, "hydrogen_bonds_accepted": 0, "angle_from_the_leaving_atom": 111}, {"atoms": "Sn6–F8", "group": "F", "length_ang": 1.937, "bond_order": 0.59, "charge": -0.61, "hydrogen_bonds_accepted": 0, "angle_from_the_leaving_atom": 116}, {"atoms": "Sn6–F9", "group": "F", "length_ang": 1.938, "bond_order": 0.59, "charge": -0.61, "hydrogen_bonds_accepted": 0, "angle_from_the_leaving_atom": 116}], "highest_filled_eV": -11.684, "lowest_empty_eV": -1.224, "imaginary_modes_counted_as_real_per_cm": ["17i"]}, "etchant_with_its_waters": {"molecules": "HF + H₃O⁺ + 3 H₂O", "highest_filled_eV": -12.274, "imaginary_modes_counted_as_real_per_cm": ["30i"]}}, "mechanism": "binding first: the metal takes a new group, beside its waters or in place of one, and the bond breaks afterwards", "lowest_path_found": [{"point": "the reactants' complex", "molecules": "Sn₂H₁₃O₈F₃²⁺ + F⁻", "free_energy_at_25_C_kJ_per_mol": {"ωB97M-V": -171.2, "PBE0-D3(BJ)": -146.2, "r²SCAN-D4": -175.5, "LC-ωPBE-D3(BJ)": -165.6, "ωB97M-V in C-PCM": -172.1}, "energy_without_thermal_terms_by_ωB97M-V_kJ_per_mol": -261.7, "centre": "Sn6", "centre's_charge": 2.12, "centre's_neighbours": [{"atoms": "Sn6–O5", "group": "OH(Sn), which leaves", "length_ang": 2.085, "bond_order": 0.43, "charge": -0.84, "hydrogen_bonds_accepted": 0}, {"atoms": "Sn6–F7", "group": "F", "length_ang": 2.012, "bond_order": 0.46, "charge": -0.63, "hydrogen_bonds_accepted": 1, "angle_from_the_leaving_atom": 86}, {"atoms": "Sn6–F8", "group": "F", "length_ang": 1.974, "bond_order": 0.52, "charge": -0.65, "hydrogen_bonds_accepted": 0, "angle_from_the_leaving_atom": 90}, {"atoms": "Sn6–F9", "group": "F", "length_ang": 1.971, "bond_order": 0.53, "charge": -0.65, "hydrogen_bonds_accepted": 0, "angle_from_the_leaving_atom": 177}, {"atoms": "Sn6–O11", "group": "OH₂", "length_ang": 2.136, "bond_order": 0.39, "charge": -0.72, "hydrogen_bonds_accepted": 0, "angle_from_the_leaving_atom": 90}, {"atoms": "Sn6–O12", "group": "OH₂", "length_ang": 2.109, "bond_order": 0.42, "charge": -0.74, "hydrogen_bonds_accepted": 0, "angle_from_the_leaving_atom": 84}]}, {"point": "saddle 1", "what": "Between the two ends of its descents, Sn6–F10 forms and H15 moves from F10 to O1.", "unstable_mode_per_cm": "72i", "that_mode_mostly_changes": ["Sn6–F10"], "free_energy_at_25_C_kJ_per_mol": {"ωB97M-V": -118.5, "PBE0-D3(BJ)": -83.1, "r²SCAN-D4": -119.6, "LC-ωPBE-D3(BJ)": -102.8, "ωB97M-V in C-PCM": -125.0}, "energy_without_thermal_terms_by_ωB97M-V_kJ_per_mol": -204.2, "centre": "Sn6", "centre's_charge": 2.08, "centre's_neighbours": [{"atoms": "Sn6–O5", "group": "OH(Sn), which leaves", "length_ang": 2.181, "bond_order": 0.37, "charge": -0.84, "hydrogen_bonds_accepted": 0}, {"atoms": "Sn6–F7", "group": "F", "length_ang": 1.977, "bond_order": 0.52, "charge": -0.65, "hydrogen_bonds_accepted": 0, "angle_from_the_leaving_atom": 85}, {"atoms": "Sn6–F8", "group": "F", "length_ang": 2.014, "bond_order": 0.45, "charge": -0.68, "hydrogen_bonds_accepted": 0, "angle_from_the_leaving_atom": 78}, {"atoms": "Sn6–F9", "group": "F", "length_ang": 2.002, "bond_order": 0.48, "charge": -0.67, "hydrogen_bonds_accepted": 0, "angle_from_the_leaving_atom": 135}, {"atoms": "Sn6–F10", "group": "FH", "length_ang": 2.586, "bond_order": 0.13, "charge": -0.54, "hydrogen_bonds_accepted": 0, "angle_from_the_leaving_atom": 68}, {"atoms": "Sn6–O11", "group": "OH", "length_ang": 2.022, "bond_order": 0.57, "charge": -0.85, "hydrogen_bonds_accepted": 1, "angle_from_the_leaving_atom": 89}, {"atoms": "Sn6–O13", "group": "OH₂", "length_ang": 2.285, "bond_order": 0.28, "charge": -0.7, "hydrogen_bonds_accepted": 0, "angle_from_the_leaving_atom": 151}], "other_changing_bonds": [{"atoms": "O1–H15", "length_ang": 1.376, "bond_order": 0.28}, {"atoms": "F10–H15", "length_ang": 1.028, "bond_order": 0.53}], "other_imaginary_modes_counted_as_real_per_cm": ["54i"]}, {"point": "intermediate 1", "what": "an intermediate with the bond whole, and a new group other than water on the metal", "molecules": "Sn₂H₁₁O₇F₄⁺ + H₂O", "free_energy_at_25_C_kJ_per_mol": {"ωB97M-V": -198.7, "PBE0-D3(BJ)": -169.4, "r²SCAN-D4": -199.5, "LC-ωPBE-D3(BJ)": -189.4, "ωB97M-V in C-PCM": -199.3}, "energy_without_thermal_terms_by_ωB97M-V_kJ_per_mol": -295.9, "centre": "Sn6", "centre's_charge": 2.13, "centre's_neighbours": [{"atoms": "Sn6–O5", "group": "OH(Sn), which leaves", "length_ang": 2.099, "bond_order": 0.42, "charge": -0.84, "hydrogen_bonds_accepted": 0}, {"atoms": "Sn6–F7", "group": "F", "length_ang": 1.976, "bond_order": 0.51, "charge": -0.65, "hydrogen_bonds_accepted": 0, "angle_from_the_leaving_atom": 91}, {"atoms": "Sn6–F8", "group": "F", "length_ang": 2.0, "bond_order": 0.46, "charge": -0.64, "hydrogen_bonds_accepted": 1, "angle_from_the_leaving_atom": 87}, {"atoms": "Sn6–F9", "group": "F", "length_ang": 2.015, "bond_order": 0.44, "charge": -0.63, "hydrogen_bonds_accepted": 1, "angle_from_the_leaving_atom": 86}, {"atoms": "Sn6–F10", "group": "F", "length_ang": 1.975, "bond_order": 0.52, "charge": -0.65, "hydrogen_bonds_accepted": 0, "angle_from_the_leaving_atom": 176}, {"atoms": "Sn6–O13", "group": "OH₂", "length_ang": 2.142, "bond_order": 0.38, "charge": -0.72, "hydrogen_bonds_accepted": 0, "angle_from_the_leaving_atom": 88}]}, {"point": "saddle 2", "what": "Between the two ends of its descents, Sn6–O5 breaks.", "unstable_mode_per_cm": "94i", "that_mode_mostly_changes": ["O5–Sn6"], "free_energy_at_25_C_kJ_per_mol": {"ωB97M-V": -138.4, "PBE0-D3(BJ)": -100.7, "r²SCAN-D4": -137.7, "LC-ωPBE-D3(BJ)": -121.5, "ωB97M-V in C-PCM": -150.2}, "energy_without_thermal_terms_by_ωB97M-V_kJ_per_mol": -226.7, "centre": "Sn6", "centre's_charge": 2.12, "centre's_neighbours": [{"atoms": "Sn6–O5", "group": "OH(Sn), which leaves", "length_ang": 2.943, "bond_order": 0.09, "charge": -0.9, "hydrogen_bonds_accepted": 0}, {"atoms": "Sn6–F7", "group": "F", "length_ang": 2.003, "bond_order": 0.46, "charge": -0.61, "hydrogen_bonds_accepted": 1, "angle_from_the_leaving_atom": 86}, {"atoms": "Sn6–F8", "group": "F", "length_ang": 1.972, "bond_order": 0.52, "charge": -0.65, "hydrogen_bonds_accepted": 0, "angle_from_the_leaving_atom": 87}, {"atoms": "Sn6–F9", "group": "F", "length_ang": 1.99, "bond_order": 0.49, "charge": -0.64, "hydrogen_bonds_accepted": 0, "angle_from_the_leaving_atom": 60}, {"atoms": "Sn6–F10", "group": "F", "length_ang": 1.991, "bond_order": 0.48, "charge": -0.67, "hydrogen_bonds_accepted": 0, "angle_from_the_leaving_atom": 146}, {"atoms": "Sn6–O11", "group": "OH₂", "length_ang": 2.223, "bond_order": 0.32, "charge": -0.69, "hydrogen_bonds_accepted": 0, "angle_from_the_leaving_atom": 137}, {"atoms": "Sn6–O13", "group": "OH₂", "length_ang": 2.132, "bond_order": 0.41, "charge": -0.71, "hydrogen_bonds_accepted": 0, "angle_from_the_leaving_atom": 65}]}, {"point": "the products' complex", "molecules": "SnH₉O₆⁺ + SnH₄O₂F₄", "free_energy_at_25_C_kJ_per_mol": {"ωB97M-V": -180.7, "PBE0-D3(BJ)": -152.7, "r²SCAN-D4": -182.7, "LC-ωPBE-D3(BJ)": -172.9, "ωB97M-V in C-PCM": -178.5}, "energy_without_thermal_terms_by_ωB97M-V_kJ_per_mol": -272.9, "centre": "Sn6", "centre's_charge": 2.14, "centre's_neighbours": [{"atoms": "Sn6–O5", "group": "OH(Sn), which leaves", "length_ang": 4.032, "bond_order": 0, "charge": -0.85, "hydrogen_bonds_accepted": 1}, {"atoms": "Sn6–F7", "group": "F", "length_ang": 1.98, "bond_order": 0.5, "charge": -0.66, "hydrogen_bonds_accepted": 0}, {"atoms": "Sn6–F8", "group": "F", "length_ang": 1.979, "bond_order": 0.51, "charge": -0.66, "hydrogen_bonds_accepted": 0}, {"atoms": "Sn6–F9", "group": "F", "length_ang": 1.979, "bond_order": 0.51, "charge": -0.66, "hydrogen_bonds_accepted": 0}, {"atoms": "Sn6–F10", "group": "F", "length_ang": 2.018, "bond_order": 0.43, "charge": -0.62, "hydrogen_bonds_accepted": 1}, {"atoms": "Sn6–O11", "group": "OH₂", "length_ang": 2.127, "bond_order": 0.39, "charge": -0.72, "hydrogen_bonds_accepted": 0}, {"atoms": "Sn6–O13", "group": "OH₂", "length_ang": 2.116, "bond_order": 0.4, "charge": -0.73, "hydrogen_bonds_accepted": 0}], "imaginary_modes_counted_as_real_per_cm": ["126i"]}], "barrier": {"at_25_C_kJ_per_mol": {"ωB97M-V": 60.2, "PBE0-D3(BJ)": 68.7, "r²SCAN-D4": 61.8, "LC-ωPBE-D3(BJ)": 67.9, "ωB97M-V in C-PCM": 49.2}, "range_over_the_methods_kJ_per_mol": 19.5, "that_range_as_percent_of_ωB97M-V's_barrier": 32, "by_ωB97M-V_it_runs": "from intermediate 1 to saddle 2", "its_parts_by_ωB97M-V_kJ_per_mol": {"energy_in_a_vacuum": -1.5, "the_continuum": 70.7, "zero_point_energy": -6.2, "thermal_enthalpy": 1.8, "minus_T_times_entropy": -4.6}, "the_same_rise_by_the_structures'_B3LYP-D4_kJ_per_mol": 74.8}, "rates": [{"celsius": 25, "barrier_by_ωB97M-V_kJ_per_mol": 60.2, "log10_of_the_rate_per_second_with_1_mol_per_L_of_etchant_with_its_parts_together": {"ωB97M-V": 2.2, "PBE0-D3(BJ)": 0.8, "r²SCAN-D4": 2.0, "LC-ωPBE-D3(BJ)": 0.9, "ωB97M-V in C-PCM": 4.2}}, {"celsius": 80, "barrier_by_ωB97M-V_kJ_per_mol": 59.7, "log10_of_the_rate_per_second_with_1_mol_per_L_of_etchant_with_its_parts_together": {"ωB97M-V": 4.0, "PBE0-D3(BJ)": 2.8, "r²SCAN-D4": 3.8, "LC-ωPBE-D3(BJ)": 2.9, "ωB97M-V in C-PCM": 5.7}}], "other_minima": [{"point": "intermediate 2", "what": "an intermediate with the bond whole, and a new group other than water on the metal", "molecules": "Sn₂H₁₁O₇F₄⁺ + H₂O", "free_energy_at_25_C_kJ_per_mol": {"ωB97M-V": -180.9, "PBE0-D3(BJ)": -149.1, "r²SCAN-D4": -180.2, "LC-ωPBE-D3(BJ)": -168.1, "ωB97M-V in C-PCM": -189.0}, "energy_without_thermal_terms_by_ωB97M-V_kJ_per_mol": -279.7, "centre": "Sn6", "centre's_charge": 2.09, "centre's_neighbours": [{"atoms": "Sn6–O5", "group": "O(Sn), which leaves", "length_ang": 1.993, "bond_order": 0.61, "charge": -1.04, "hydrogen_bonds_accepted": 0}, {"atoms": "Sn6–F7", "group": "F", "length_ang": 1.99, "bond_order": 0.49, "charge": -0.67, "hydrogen_bonds_accepted": 0, "angle_from_the_leaving_atom": 92}, {"atoms": "Sn6–F8", "group": "F", "length_ang": 1.983, "bond_order": 0.5, "charge": -0.66, "hydrogen_bonds_accepted": 0, "angle_from_the_leaving_atom": 174}, {"atoms": "Sn6–F9", "group": "F", "length_ang": 2.047, "bond_order": 0.4, "charge": -0.63, "hydrogen_bonds_accepted": 1, "angle_from_the_leaving_atom": 93}, {"atoms": "Sn6–F10", "group": "F", "length_ang": 2.032, "bond_order": 0.43, "charge": -0.63, "hydrogen_bonds_accepted": 1, "angle_from_the_leaving_atom": 93}, {"atoms": "Sn6–O13", "group": "OH₂", "length_ang": 2.173, "bond_order": 0.35, "charge": -0.71, "hydrogen_bonds_accepted": 0, "angle_from_the_leaving_atom": 86}]}], "net_reaction": {"about": "That bond's reaction with the neutral reagent, between separate molecules in the continuum with no explicit water, each at 1 mol/L but for water, which is pure. Against eight measured equilibria, ωB97M-V's net reactions are 28 kJ/mol (109%) too favourable for the four in which HF replaces a borate's OH, and 6 (47%) off on average for the rest. Against the NBS tables (Wagman et al., J. Phys. Chem. Ref. Data 11, Suppl. 2, 1982), ωB97M-V in SMD hydrates a lone HF 14 kJ/mol (43%) too weakly, and a water 4 kJ/mol (16%) too strongly, which by itself makes the side with HF too high.", "smiles": "F + [OH][Sn]([OH])([OH])[O][Sn]([F])([F])[F] >> [F][Sn]([F])([F])[F] + [OH][Sn]([OH])([OH])[OH]", "free_energy_at_25_C_kJ_per_mol": {"ωB97M-V": -8.6, "PBE0-D3(BJ)": -7.3, "r²SCAN-D4": -11.1, "LC-ωPBE-D3(BJ)": -8.9, "CCSD(T)": -3.3, "ωB97M-V in C-PCM": -2.0}, "energy_without_thermal_terms_by_ωB97M-V_kJ_per_mol": 4.5}, "other_saddles_or_held_points": {"about": "These are the structures' own B3LYP-D4 energies, with no thermal terms, above the reactants' complex. None is on the paths above.", "list": [{"between": ["intermediate 2", "intermediate 1"], "is_a_saddle": true, "energy_kJ_per_mol": 12.9, "changing_bonds_ang": ["O–H 1.36", "O–H 1.56", "O–H 1.03", "O–H 1.10"]}, {"between": ["intermediate 1", "an intermediate with the bond whole, and a new group other than water on the metal"], "is_a_saddle": true, "energy_kJ_per_mol": 37.4, "changing_bonds_ang": ["Sn–O 2.26", "O–H 1.17", "O–H 1.25"]}, {"between": ["the products' complex", "an intermediate with the bond whole, and a new group other than water on the metal"], "is_a_saddle": true, "energy_kJ_per_mol": 52.2, "changing_bonds_ang": ["O–Sn 3.13"]}, {"between": ["the products' complex", "a side reaction's product"], "is_a_saddle": false, "energy_kJ_per_mol": 52.6, "changing_bonds_ang": ["O–Sn 3.65"]}, {"between": ["the reactants' complex", "intermediate 2"], "is_a_saddle": true, "energy_kJ_per_mol": 59.7, "changing_bonds_ang": ["O–H 1.26", "Sn–F 3.18", "F–H 1.09"]}, {"between": ["the reactants' complex", "an intermediate with the bond whole, and a new group other than water on the metal"], "is_a_saddle": true, "energy_kJ_per_mol": 72.4, "changing_bonds_ang": ["Sn–F 3.56"]}]}, "starts_in_the_search": 10670, "doubts": ["Some of these results are doubtful; see the notes after them."], "series": ["MF₃–OM(OH)₃, in which what changes is the element M", "SnF₃–OSn(OH)₃ with each etchant"], "structures_ang": {"the separate cluster": ["O 1.405 0.342 2.378", "Sn 0.069 -0.420 1.141", "O -1.552 -0.878 2.164", "O 0.621 -1.930 -0.001", "O -0.396 0.989 -0.194", "Sn -0.381 1.027 -2.115", "F -0.782 2.805 -2.762", "F -1.673 -0.108 -3.007", "F 1.302 0.576 -2.963", "H 2.211 0.614 1.904", "H -1.670 -0.295 2.935", "H 0.848 -2.720 0.520"], "the reactants' complex": ["O -0.706 -2.944 0.601", "Sn -0.721 -1.219 -0.368", "O 0.984 -1.779 -1.491", "O -0.899 0.422 -1.521", "O 0.560 -0.258 0.996", "Sn 0.895 1.721 1.556", "F -0.995 1.692 2.245", "F 1.675 1.122 3.268", "F 1.232 3.616 1.983", "F 2.775 -0.174 -1.234", "O 0.087 2.397 -0.301", "O 2.724 1.476 0.534", "O -2.276 -0.320 0.892", "O -2.154 -2.129 -1.753", "H -1.481 -3.033 1.181", "H 2.735 0.751 -0.254", "H 1.794 -1.089 -1.378", "H -0.337 1.642 -0.870", "H 3.135 2.293 0.202", "H -0.577 3.104 -0.213", "H -3.083 -0.017 0.438", "H -0.498 0.297 -2.397", "H 1.194 -0.876 1.401", "H -1.950 0.441 1.439", "H 1.320 -2.676 -1.319", "H -2.639 -2.912 -1.434", "H -2.795 -1.547 -2.201"], "saddle 1": ["O -0.827 -1.617 -1.465", "Sn 0.771 -1.477 -0.239", "O 1.776 -2.912 -1.549", "O 2.347 -1.697 0.942", "O -0.368 -0.190 0.931", "Sn -1.122 1.847 0.726", "F -2.507 1.300 2.026", "F 0.261 2.043 2.176", "F -2.557 2.735 -0.351", "F -2.270 0.225 -0.929", "O 0.226 2.172 -0.745", "O -0.070 -3.242 0.752", "O -1.174 4.030 1.397", "O 1.544 0.139 -1.402", "H -1.691 -0.578 -1.203", "H 2.749 -2.928 -1.503", "H 2.498 -0.894 1.469", "H -0.106 -0.264 1.866", "H 0.162 -3.356 1.692", "H -0.604 -1.655 -2.410", "H -0.179 2.622 -1.505", "H -2.041 4.463 1.316", "H -1.033 -3.368 0.679", "H -0.863 4.180 2.307", "H 1.536 -2.908 -2.494", "H 2.499 0.298 -1.303", "H 1.043 1.032 -1.180"], "intermediate 1": ["O -3.134 1.407 0.048", "Sn -1.294 0.289 0.415", "O -0.564 1.150 -1.246", "O -2.289 -0.385 1.988", "O 0.536 -0.661 0.813", "Sn 2.553 -0.193 0.467", "F 3.082 -1.088 2.148", "F 2.641 -1.889 -0.589", "F 2.170 1.549 1.405", "F 4.406 0.334 0.031", "O 0.253 -2.470 -1.894", "O -0.463 1.998 1.520", "O 1.944 0.749 -1.358", "O -1.797 -1.363 -0.844", "H 0.936 0.962 -1.388", "H -0.748 2.104 -1.283", "H 2.423 1.567 -1.577", "H 1.098 -2.261 -1.439", "H 0.380 -2.189 -2.814", "H -3.381 1.579 -0.879", "H -3.937 1.103 0.510", "H -0.779 2.082 2.438", "H 0.531 1.962 1.561", "H -1.697 -0.864 2.592", "H 0.419 -1.594 1.064", "H -0.970 -1.814 -1.276", "H -2.319 -2.063 -0.413"], "saddle 2": ["O -0.661 -1.940 0.449", "Sn -1.161 -0.631 -1.228", "O -3.167 -0.514 -0.266", "O -2.017 -2.140 -2.201", "O -0.672 0.977 -0.159", "Sn 1.693 0.959 1.593", "F 1.475 -1.031 1.641", "F 1.717 2.923 1.418", "F -0.125 1.080 2.392", "F 3.677 0.806 1.677", "O 2.109 0.999 3.776", "O 0.713 -0.596 -2.024", "O 2.106 0.839 -0.495", "O -1.948 0.767 -2.752", "H 0.167 -1.678 0.938", "H -3.511 0.382 -0.099", "H -1.376 -2.584 -2.782", "H -1.152 1.042 0.684", "H 1.438 1.436 4.330", "H -0.591 -2.887 0.236", "H 2.976 1.355 4.041", "H 1.568 0.203 -1.126", "H 1.071 -1.471 -2.246", "H 3.053 0.655 -0.629", "H -3.881 -1.008 -0.707", "H -1.505 1.633 -2.800", "H -1.996 0.423 -3.662"], "the products' complex": ["O 1.058 1.241 2.915", "Sn -0.031 1.227 0.993", "O -0.024 3.216 1.002", "O -1.353 1.116 -0.720", "O 1.647 0.809 -0.065", "Sn 0.288 -2.162 -2.427", "F 0.971 -3.990 -2.092", "F 1.435 -1.939 -4.024", "F -1.271 -2.834 -3.444", "F -0.371 -0.267 -2.645", "O -0.864 -2.280 -0.643", "O -0.301 -0.745 1.283", "O 1.810 -1.441 -1.145", "O -1.909 1.551 2.134", "H 0.943 2.036 3.466", "H 0.740 3.562 0.512", "H -0.990 0.585 -1.491", "H 1.743 -0.478 -0.729", "H -1.639 1.978 -1.073", "H 0.923 0.472 3.497", "H -0.635 -1.635 0.141", "H -0.836 -0.974 2.060", "H 2.721 -1.576 -1.459", "H 1.933 1.535 -0.644", "H -1.827 -2.236 -0.778", "H -1.958 2.383 2.640", "H -2.205 0.844 2.735"], "intermediate 2": ["O 1.058 -2.778 -0.969", "Sn -0.419 -1.403 -0.134", "O -1.670 -2.912 -0.385", "O -0.846 -0.581 -2.088", "O 1.006 -0.082 0.016", "Sn 1.425 1.296 1.394", "F 3.381 1.042 1.132", "F 1.833 2.801 2.620", "F -0.546 1.739 1.729", "F 1.328 -0.046 2.917", "O -0.361 2.025 -2.155", "O 0.119 -2.125 1.867", "O 1.380 2.727 -0.241", "O -1.955 -0.107 0.704", "H 0.764 -3.390 -1.668", "H -2.578 -2.662 -0.145", "H -1.727 -0.774 -2.454", "H 1.226 3.658 -0.003", "H -0.691 0.413 -2.156", "H 1.894 -2.377 -1.270", "H -1.189 2.522 -2.036", "H 0.567 -1.419 2.413", "H -0.599 -2.507 2.403", "H 0.726 2.493 -0.966", "H -0.029 2.297 -3.028", "H -2.565 -0.530 1.336", "H -1.533 0.680 1.169"]}, "notes_on_the_results": {"doubts": ["For the products' complex: a further imaginary mode of 126i cm⁻¹ remained, though it was pushed along that mode and relaxed again."]}, "run_times": ["search by a learned potential (OrbMol-v2) plus a model of solvation (27 atoms): 857 s on 32 vCPUs (AMD EPYC).", "convergence of saddles, with the descents to their ends, by B3LYP-D4 in C-PCM water, in PySCF, 18 runs (27 atoms): 481 to 2,204 s each on 16 vCPUs (AMD EPYC, Intel Xeon).", "relaxation of the lowest candidates by B3LYP-D4 in C-PCM water, in PySCF, 7 runs (27 atoms): 354 to 690 s each on 16 vCPUs (AMD EPYC, Intel Xeon).", "search by a learned potential (OrbMol-v2) plus a model of solvation, 6 runs (12 to 27 atoms): 78 to 2,156 s each on 16 vCPUs (AMD EPYC, Intel Xeon).", "vibrations by B3LYP-D4 in C-PCM water, in PySCF, 10 runs (27 atoms): 601 to 1,460 s each on 32 vCPUs (AMD EPYC, Intel Xeon).", "def2-TZVPD single points in PySCF, in four functionals in SMD water, and in ωB97M-V also in C-PCM and a vacuum, 17 runs (27 atoms): 770 to 1,385 s each on 8 vCPUs (AMD EPYC, Intel Xeon).", "relaxation of the lowest candidates by B3LYP-D4 in C-PCM water, in PySCF (12 atoms): 411 s on 8 vCPUs (AMD EPYC).", "vibrations by B3LYP-D4 in C-PCM water, in PySCF (12 atoms): 161 s on 16 vCPUs (AMD EPYC).", "relaxation of the lowest candidates by B3LYP-D4 in C-PCM water, in PySCF, 8 runs (2 to 15 atoms): 12 to 165 s each on 4 vCPUs (AMD EPYC, Intel Xeon).", "vibrations by B3LYP-D4 in C-PCM water, in PySCF, 4 runs (2 to 15 atoms): 7 to 311 s each on 4 vCPUs (AMD EPYC, Intel Xeon).", "search by a learned potential (OrbMol-v2) plus a model of solvation, 3 runs (2 to 9 atoms): 11 to 143 s each on 4 vCPUs (AMD EPYC).", "def2-TZVPD single points in PySCF, in four functionals in SMD water, and in ωB97M-V also in C-PCM and a vacuum, 5 runs (2 to 15 atoms): 11 to 264 s each on 4 vCPUs (AMD EPYC)."]}